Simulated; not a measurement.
{"formula": "Cr(N2H5)2(SO4)2", "space_group": "P-1", "property": "electric field gradients and quadrupole couplings", "method": {"name": "r²SCAN+rVV10", "program": "dft", "known_error": "In our tests on 74 crystals, none a known magnet or with a U, 83 quadrupole couplings lay typically 10% from the measured ones, but small ones can be far off, and in four salts with nearly degenerate d orbitals Fe's Mössbauer splittings were mostly 1.6 to 3 times too large."}, "notes": ["The gradients are for atoms at rest. Vzz is the tensor's principal value of largest size. A coupling is the size of eQVzz/h, for the isotope's tabulated quadrupole moment Q (Stone, IAEA, INDC(NDS)-0833, 2021). A site's number counts its element's sites in the structure's order.", "The gradients are those of the magnetic state, whose order, uneven filling of the orbitals or slight distortion can give a site a gradient or an asymmetry that the structure's symmetry forbids. Where it makes a site's atoms differ, the largest is given. An NQR line leaves out the hyperfine field of that order, which would split it.", "Our tests had no ²H, and no ¹⁴N in a molecule. Where water or a CH₃, NH₃ or NH₄ group turns, a measured coupling is an average, and can be far smaller.", "The remaining notes are on the crystal's structure and ground state.", "Without a U, the gap in r²SCAN+rVV10 of a compound with moments on an open d shell can be several times too narrow.", "r²SCAN+rVV10 can choose the wrong magnetic order, or give one to a crystal that really has none."], "values": {"sites": {"Cr": {"Vzz_1e21_V_per_m2": -2.87, "asymmetry": 0.55, "isotope": "53Cr", "quadrupole_coupling_size_MHz": 10.4, "highest_NQR_line_MHz": 5.45}, "N1": {"Vzz_1e21_V_per_m2": 10.3, "asymmetry": 0.79, "Vzz_axis": "towards a neighbouring N", "isotope": "14N", "quadrupole_coupling_size_MHz": 5.1, "highest_NQR_line_MHz": 4.83}, "N2": {"Vzz_1e21_V_per_m2": 6.67, "asymmetry": 0.16, "Vzz_axis": "towards a neighbouring N", "isotope": "14N", "quadrupole_coupling_size_MHz": 3.3, "highest_NQR_line_MHz": 2.6}, "H1": {"Vzz_1e21_V_per_m2": 2.78, "asymmetry": 0.14, "isotope": "2H", "quadrupole_coupling_size_MHz": 0.192, "highest_NQR_line_MHz": 0.151}, "H2": {"Vzz_1e21_V_per_m2": 3.19, "asymmetry": 0.13, "isotope": "2H", "quadrupole_coupling_size_MHz": 0.22, "highest_NQR_line_MHz": 0.173}, "H3": {"Vzz_1e21_V_per_m2": 3.03, "asymmetry": 0.07, "isotope": "2H", "quadrupole_coupling_size_MHz": 0.209, "highest_NQR_line_MHz": 0.16}, "H4": {"Vzz_1e21_V_per_m2": 2.42, "asymmetry": 0.06, "isotope": "2H", "quadrupole_coupling_size_MHz": 0.167, "highest_NQR_line_MHz": 0.128}, "H5": {"Vzz_1e21_V_per_m2": 2.37, "asymmetry": 0.06, "isotope": "2H", "quadrupole_coupling_size_MHz": 0.164, "highest_NQR_line_MHz": 0.125}, "S": {"Vzz_1e21_V_per_m2": 1.67, "asymmetry": 0.53, "isotope": "33S", "quadrupole_coupling_size_MHz": 2.81, "highest_NQR_line_MHz": 1.47}, "O1": {"Vzz_1e21_V_per_m2": 13.9, "asymmetry": 0.24, "isotope": "17O", "quadrupole_coupling_size_MHz": 8.6, "highest_NQR_line_MHz": 2.55}, "O2": {"Vzz_1e21_V_per_m2": 13.3, "asymmetry": 0.18, "isotope": "17O", "quadrupole_coupling_size_MHz": 8.22, "highest_NQR_line_MHz": 2.45}, "O3": {"Vzz_1e21_V_per_m2": 13.4, "asymmetry": 0.06, "isotope": "17O", "quadrupole_coupling_size_MHz": 8.27, "highest_NQR_line_MHz": 2.48}, "O4": {"Vzz_1e21_V_per_m2": 13.5, "asymmetry": 0.03, "isotope": "17O", "quadrupole_coupling_size_MHz": 8.38, "highest_NQR_line_MHz": 2.51}}}, "structure": {"cell": {"a": 5.473, "b": 5.623, "c": 7.176, "alpha": 92.65, "beta": 103.06, "gamma": 97.25}, "sites": [["Cr", "1a", 0, 0, 0], ["N", "2i", 0.0738, 0.8249, 0.2579], ["N", "2i", 0.2769, 0.6803, 0.279], ["H", "2i", 0.083, 0.2872, 0.7256], ["H", "2i", 0.1238, 0.9413, 0.3784], ["H", "2i", 0.2456, 0.5574, 0.1632], ["H", "2i", 0.2929, 0.5936, 0.4053], ["H", "2i", 0.4442, 0.7954, 0.2866], ["S", "2i", 0.3412, 0.7417, 0.7731], ["O", "2i", 0.1307, 0.7241, 0.8782], ["O", "2i", 0.2938, 0.5212, 0.6413], ["O", "2i", 0.3283, 0.9553, 0.6603], ["O", "2i", 0.4131, 0.2443, 0.0887]], "relaxed_in": "r²SCAN+rVV10", "starting_structure": "a measured one from the Crystallography Open Database"}, "ground_state": {"method": "r²SCAN+rVV10", "program": "dft", "energy_above_hull_meV_per_atom": 143, "magnetic_order": "antiferromagnetic"}, "notes_on_the_results": {"notes": ["By Löwdin's projections, N1's p orbital along the axis of Vzz holds 1.02 electrons, and the two across it 1.53 each on average; N2's p orbital along the axis of Vzz holds 1.10 electrons, and the two across it 1.43 each on average. These counts move charge from anions to cations, so they compare only between sites with like neighbours, and to about 0.03 electron. In our tests such counts followed large changes of a gradient, but not always those of about 10%."]}, "run_times": {"this_property": ["r²SCAN+rVV10 single point with electric field gradients (50 atoms, 100 k-points, spin-polarised): 47 s on 16 vCPUs (AMD EPYC).", "r²SCAN+rVV10 single point (50 atoms, 100 k-points, spin-polarised): 53 s on 16 vCPUs (AMD EPYC).", "Together these used 27 vCPU-minutes."]}}